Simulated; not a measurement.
{"step": "H in the O vacancy → the vacancy + H on a nearby anion, in a cell of charge +1", "site": "a vacancy of O", "place": "2.8 Å into the amorphous In₃GaZn₂O₈ from interface 2, amorphous In₃GaZn₂O₈ over amorphous HfO₂", "stack": "amorphous HfO₂ on amorphous In₃GaZn₂O₈", "series": ["the reactions of one O vacancy (at O102, a vacancy of O) in a stack of amorphous HfO₂ on amorphous In₃GaZn₂O₈, by the reagent", "the step H in the O vacancy → the vacancy + H on a nearby anion, in a cell of charge +1, at the O vacancy of amorphous In₃GaZn₂O₈ in a stack of amorphous HfO₂ on amorphous In₃GaZn₂O₈, by its depth at interface 2, amorphous In₃GaZn₂O₈ over amorphous HfO₂", "H in the O vacancy → the vacancy + H on a nearby anion, in a cell of charge +1, at the vacancy that O102 leaves in a stack of amorphous HfO₂ on amorphous InGa₃Zn₂O₈, and in stacks made from the same glass, by the channel's share of In among In and Ga"], "model": "The clean cell has 260 atoms and is 11.0 × 11.0 Å in the plane. It repeats 14 Å of amorphous In₃GaZn₂O₈ and 12 Å of amorphous HfO₂, with no vacuum. The periodic stack has 14 Å of amorphous In₃GaZn₂O₈ and 12 Å of amorphous HfO₂, with two abrupt interfaces and no hydrogen. Both glasses were melted and quenched together, with walls to keep their cations from mixing, on the learned potential NEP89, and then annealed on the learned potential PET-MAD, while a restraint kept the layers from polarising along the normal. This one was chosen from 8 that r²SCAN relaxed, by their energies, gaps, built-in fields and odd coordinations. It was quenched as InGaZnO₄, and In then replaced half of the Ga, evenly in depth and on the sites with more neighbours. r²SCAN aged it by keeping whichever of 812 local disturbances lowered it, and relaxed its atoms and its period at a fixed area. The glass rearranged on that replacement, with atoms moving by up to 2.3 Å, so a site may have other neighbours than in the InGaZnO₄ stack. The disorder of so small a cell leaves a built-in field of about 0.4 V/nm in the amorphous In₃GaZn₂O₈, in r²SCAN. It is one model of many possible local structures.", "method": "Plane-wave PAW DFT in our DFT code, with waves that fade out about a cutoff of 510 eV and end at 561, the one k-point (¼, ¼, ¼) and 0.01 eV of Gaussian smearing. A model of springs sketched routes for this step, with its possible partners and the sides from which they meet. A learned potential followed those, and proposed 4 routes. The meta-GGA r²SCAN took a single point at each one's top, and relaxed the ends of each, with all atoms free in a fixed lattice. It ran a climbing-image nudged elastic band of five inner images on 1 of them. The screened hybrid HSE06 then relaxed that route's ends and band again. The values in the double range-separated hybrid HISS are single points on HSE06's structures. A charge's periodic images are removed by this study's own solution of Komsa and Pasquarello's model for layered dielectrics. A band edge is the bulk's in the same functional, lined up by the potential in its layer. Every functional's start, top and end were solved with a search for lower electronic states. This is one step at one site of one model, and another mechanism can be lower. The energies have no vibrations, tunnelling or temperature.", "known_errors": "Against 10 measured activation energies of H₂'s reaction with dangling bonds and of the H's loss, with zero-point terms, HSE06 was 0.35 eV off on average (16% of their size). That missed our marks, but beat predicting no change between like cases. The others' mean misses were: HISS 0.36 eV (17%), r²SCAN 0.39 eV (18%). At the Si and Ge of a channel, its barriers counted from H₂ in the gas were on average 0.33 eV too low (21%), and its energies to free an H atom 0.48 eV too high (18%). Some of the measured barriers count from H₂ dissolved in the oxide, which could move that first error by 0.1 eV (6%) either way. Those are all in Si, SiGe, SiC or SiO₂, and no other material's, passivant's or step's energy was checked. In 162 cases drawn at random, a wider search from another seed found a top over 0.1 eV lower in r²SCAN for 11, by up to 1.05 eV (65% of its barrier). In 124 cases, VASP's r²SCAN barrier on the same structures differed by 0.01 eV on average (0.9%).", "notes": ["In r²SCAN another route's start, with the reactants placed otherwise, lies 0.10 eV under this one's, so the barrier from there is that much higher.", "In r²SCAN another route's end, with the products placed otherwise, lies 0.51 eV under this one's, so the barrier from there is that much higher."], "conventions": "The reaction energy is the end's less the start's. Each is this route's own local minimum, with the reactants or the products side by side, and their lowest form can lie well under it. Atoms keep their numbers in the clean stack, but for added ones and the site's own H, which follow those, and z runs across the layers. Each near atom is given in one periodic image, so a bond may cross the cell's edge. An IAO charge is an atom's charge in our DFT code's intrinsic atomic orbitals. This thin cell's gap is wider than the bulk's, so it can hold a carrier on atoms that it would leave in a thick layer.", "bonds_in_HSE06": {"broken": ["In13–O231", "In13–H261", "In39–H261", "Zn49–O96", "Zn50–O125"], "formed": ["In13–Zn52", "Zn49–O98", "O96–H261"]}, "barrier_eV": {"HSE06": 1.15, "HISS": 1.44, "r²SCAN": 1.07}, "reverse_barrier_eV": {"HSE06": 0.96, "HISS": 1.05, "r²SCAN": 0.76}, "reaction_energy_eV": {"HSE06": 0.19, "HISS": 0.39, "r²SCAN": 0.31}, "agreement_of_the_functionals": {"spread_of_the_barrier": "0.37 eV, or 32% of HSE06's barrier", "all_give_the_reaction_energy_one_sign": true}, "paths": {"HSE06": {"distance_along_it_angstrom": [0.0, 0.77, 1.46, 2.19, 2.74, 3.6, 4.32], "uncorrected_energy_eV": [0.0, 0.34, 1.16, 0.33, 0.31, 0.24, 0.18], "lengths_angstrom": {"In13–Zn52": [4.18, 4.01, 3.91, 3.95, 3.68, 3.11, 2.9], "In13–O231": [2.24, 2.46, 2.64, 2.74, 2.74, 2.71, 2.64], "In13–H261": [1.86, 1.85, 2.03, 2.46, 2.6, 2.84, 3.14], "In39–H261": [2.08, 2.14, 2.43, 2.78, 2.91, 2.94, 2.84], "Zn49–O96": [2.01, 2.32, 2.46, 2.63, 2.67, 2.68, 2.68], "Zn49–O98": [2.74, 2.32, 2.21, 2.07, 2.05, 2.07, 2.1], "Zn50–O125": [2.21, 2.21, 2.21, 2.17, 2.26, 2.53, 2.82], "Zn52–H261": [3.19, 2.91, 2.52, 2.41, 2.4, 2.43, 2.53], "O96–H261": [2.78, 2.28, 1.44, 0.98, 0.97, 0.97, 0.97]}}, "r²SCAN": {"distance_along_it_angstrom": [0.0, 0.64, 1.39, 2.08, 2.77, 3.53, 4.22], "uncorrected_energy_eV": [0.0, 0.22, 1.07, 0.4, 0.39, 0.35, 0.3], "lengths_angstrom": {"In13–Zn52": [4.14, 4.02, 3.91, 3.94, 3.6, 3.08, 2.87], "In13–O231": [2.24, 2.41, 2.61, 2.71, 2.68, 2.7, 2.63], "In13–H261": [1.86, 1.87, 2.04, 2.44, 2.63, 2.83, 3.12], "In39–H261": [2.04, 2.08, 2.39, 2.73, 2.85, 2.89, 2.81], "Zn49–O96": [2.01, 2.21, 2.4, 2.55, 2.62, 2.64, 2.63], "Zn49–O98": [2.69, 2.39, 2.22, 2.09, 2.06, 2.07, 2.11], "Zn50–O125": [2.25, 2.24, 2.24, 2.2, 2.34, 2.57, 2.83], "Zn52–H261": [3.2, 2.96, 2.53, 2.41, 2.39, 2.44, 2.54], "O96–H261": [2.74, 2.33, 1.44, 0.99, 0.98, 0.97, 0.97]}}}, "hydrogen's_vibrations_in_r²SCAN": {"moving_atoms_with_all_others_held": ["H261"], "harmonic_modes_per_cm": {"start": [542, 793, 1426], "top": ["1212i", 831, 1048], "end": [670, 918, 3541]}, "zero_point_energy_to_add_eV": {"barrier": {"H": -0.055, "D": -0.039}, "reverse_barrier": {"H": -0.201, "D": -0.143}, "reaction_energy": {"H": 0.147, "D": 0.104}}}, "rates": {"about": "Estimates as (kT/h) exp(−barrier/kT), with any zero-point term above, and with no entropy or tunnelling. They are for atoms that already lie as at that end, so the supply of a reactant isn't in them. A barrier under 0.15 eV has none, nor has a path with no top between its ends, or an end that is held or that lies over a dip. The isotope ratio is from the harmonic partition functions of the modes above. An error of 0.1 eV is a factor of 18 at 125 °C, and of 6 at 400 °C.", "forward at 125 °C": {"log10_per_second": {"HSE06": -0.9, "HISS": -4.6, "r²SCAN": 0.1}, "spread_in_decades": 4.7, "rate_over_that_with_D_for_every_moving_H": 1.8}, "forward at 400 °C": {"log10_per_second": {"HSE06": 4.9, "HISS": 2.8, "r²SCAN": 5.5}, "spread_in_decades": 2.7, "rate_over_that_with_D_for_every_moving_H": 1.6}, "reverse at 125 °C": {"log10_per_second": {"HSE06": 3.3, "HISS": 2.2, "r²SCAN": 5.8}, "spread_in_decades": 3.6, "rate_over_that_with_D_for_every_moving_H": 5.8}, "reverse at 400 °C": {"log10_per_second": {"HSE06": 7.5, "HISS": 6.8, "r²SCAN": 9.0}, "spread_in_decades": 2.2, "rate_over_that_with_D_for_every_moving_H": 2.9}}, "electrons_in_HSE06": {"gap of amorphous In₃GaZn₂O₈, eV": 2.26, "start": {"iao_charges": {"H261": -0.22, "Zn52": 1.47, "In13": 1.02, "In36": 1.19, "In39": 1.11, "O96": -1.37}}, "top": {"iao_charges": {"H261": 0.08, "Zn52": 1.47, "In13": 0.81, "In36": 1.17, "In39": 1.06, "O96": -1.21}, "localised orbitals over the valence edge of amorphous In₃GaZn₂O₈": [{"eV": 0.79, "spin": "both", "filling": 1.0, "largest_shares": {"H261": 0.23, "O96": 0.18, "In13": 0.12, "O110": 0.06}}, {"eV": 4.38, "spin": "both", "filling": 0.0, "largest_shares": {"In36": 0.05, "In39": 0.04, "In24": 0.04, "H261": 0.03}}]}, "end": {"iao_charges": {"H261": 0.37, "Zn52": 1.4, "In13": 0.62, "In36": 1.05, "In39": 1.11, "O96": -1.09}, "localised orbitals over the valence edge of amorphous In₃GaZn₂O₈": [{"eV": 0.99, "spin": "both", "filling": 1.0, "largest_shares": {"In13": 0.21, "Zn52": 0.15, "O220": 0.07, "O206": 0.05}}, {"eV": 4.38, "spin": "both", "filling": 0.0, "largest_shares": {"In39": 0.12, "In13": 0.05, "H261": 0.04, "In36": 0.04}}]}}, "ends_in_HSE06": {"start": [{"atom": "H261", "bonds_angstrom": {"In13": 1.861, "In39": 2.082}, "bond_angles_degrees": [143.3]}, {"atom": "Zn52", "bonds_angstrom": {"O96": 1.847, "O215": 1.881, "O124": 1.956}, "bond_angles_degrees": [88.3, 131.9, 139.6]}, {"atom": "In13", "bonds_angstrom": {"H261": 1.861, "O110": 2.063, "O206": 2.166, "O107": 2.201, "O222": 2.222, "O231": 2.238}}, {"atom": "In36", "bonds_angstrom": {"O220": 2.004, "O69": 2.035, "O181": 2.202, "O222": 2.336, "O240": 2.373}}, {"atom": "In39", "bonds_angstrom": {"H261": 2.082, "O125": 2.11, "O225": 2.125, "O70": 2.141, "O61": 2.184, "O181": 2.369}}, {"atom": "O96", "bonds_angstrom": {"Zn52": 1.847, "Zn49": 2.007, "Zn50": 2.009, "Zn46": 2.093}, "bond_angles_degrees": [80.0, 87.7, 88.5, 117.3, 140.0, 151.5]}], "end": [{"atom": "H261", "bonds_angstrom": {"O96": 0.966}}, {"atom": "Zn52", "bonds_angstrom": {"O215": 1.962, "O96": 2.083, "O124": 2.086, "In13": 2.896}, "bond_angles_degrees": [83.3, 87.9, 101.6, 112.6, 120.0, 154.5]}, {"atom": "In13", "bonds_angstrom": {"O110": 2.086, "O206": 2.188, "O222": 2.258, "O107": 2.278, "Zn52": 2.896}}, {"atom": "In36", "bonds_angstrom": {"O220": 2.03, "O69": 2.056, "O181": 2.303, "O240": 2.355, "O222": 2.391}}, {"atom": "In39", "bonds_angstrom": {"O125": 2.077, "O70": 2.107, "O61": 2.11, "O225": 2.131, "O181": 2.286}}, {"atom": "O96", "bonds_angstrom": {"H261": 0.966, "Zn50": 2.039, "Zn52": 2.083, "Zn46": 2.145}, "bond_angles_degrees": [84.3, 93.0, 98.8, 99.5, 106.4, 159.6]}]}, "near_atoms_in_HSE06_angstrom": {"start": {"H261": [0.98, 0.31, -0.05], "O96": [-1.56, -0.74, 0.31], "In13": [0.93, 2.16, 0.15], "In39": [1.67, -1.21, -1.3], "Zn52": [-1.02, -1.0, 2.06], "Zn50": [-0.75, -2.53, -0.14], "O110": [-0.9, 2.39, -0.78], "Zn49": [-2.17, 1.1, -0.2], "O70": [1.25, -2.51, 0.35], "O125": [-0.02, -2.11, -2.18], "O206": [0.01, 2.49, 2.08], "O204": [0.17, 0.41, -3.32], "Zn46": [-3.15, -1.23, -0.96], "O99": [-2.73, 0.28, -2.07], "O181": [3.46, -0.29, -0.04], "O107": [2.62, 2.4, -1.23], "O225": [2.74, 0.09, -2.6], "In36": [3.2, 0.54, 1.98], "O215": [-0.94, -0.06, 3.69], "O124": [-0.05, -2.46, 2.93], "O220": [1.83, 0.48, 3.43], "Ga18": [0.12, 1.49, 3.68], "O222": [2.59, 2.75, 1.5], "O103": [-2.19, -3.27, 1.43], "O231": [0.95, 4.31, -0.46], "O81": [-4.54, -0.94, 0.42], "O98": [-3.62, 2.79, -1.79], "In14": [-0.36, -1.77, 5.0]}, "top, those over 0.1 Å from the start": {"H261": [0.0, 0.0, 0.0], "O96": [-1.27, -0.64, 0.24], "In13": [0.88, 1.82, 0.19], "Zn49": [-2.4, 1.42, -0.45], "Zn46": [-3.03, -1.18, -0.91], "O107": [2.53, 2.34, -1.21], "O103": [-2.17, -3.16, 1.44]}, "end, those over 0.1 Å from the start": {"H261": [-0.85, -0.64, -0.61], "O96": [-1.35, -0.9, 0.17], "In13": [0.9, 1.79, 0.34], "In39": [1.79, -1.43, -1.34], "Zn52": [-0.12, -0.49, 1.81], "Zn50": [-0.66, -2.81, 0.4], "O110": [-0.82, 2.29, -0.74], "Zn49": [-2.5, 1.43, -0.48], "O70": [1.35, -2.61, 0.35], "O206": [-0.05, 2.56, 2.15], "O181": [3.45, -0.43, -0.13], "O107": [2.52, 2.28, -1.19], "O225": [2.72, -0.02, -2.64], "In36": [3.1, 0.47, 1.96], "O215": [-0.92, 0.02, 3.53], "O124": [0.02, -2.36, 2.71], "O220": [1.81, 0.53, 3.53], "Ga18": [0.09, 1.59, 3.76], "O103": [-2.23, -3.39, 1.47], "O98": [-3.62, 2.71, -1.71], "In14": [-0.33, -1.64, 4.77]}}, "run_times": ["r²SCAN relaxation in our DFT code (260 atoms): 135 s on 16 vCPUs (AMD EPYC).", "r²SCAN single point with a search for lower states in our DFT code, 4 runs (260 atoms): 209 to 276 s each on 32 vCPUs (AMD EPYC, Intel Xeon).", "sketches of the reaction's routes from a model of springs: 6 s on 2 vCPUs (AMD EPYC).", "searches for saddles and their ends with a learned potential, and not DFT (260 atoms): 51 s on one shared H100.", "r²SCAN single point in our DFT code, 4 runs (260 atoms): 88 to 107 s each on 16 vCPUs (AMD EPYC, Intel Xeon).", "r²SCAN relaxation of a reaction's end in our DFT code, 8 runs (260 atoms): 160 to 258 s each on 16 vCPUs (Intel Xeon).", "r²SCAN elastic band in our DFT code (260 atoms): 526 s on 32 vCPUs (AMD EPYC).", "HSE06 relaxation in our DFT code (260 atoms): 35 s on one H200.", "HSE06 single point with a search for lower states in our DFT code (260 atoms): 1,199 s on 32 vCPUs (AMD EPYC).", "HSE06 relaxation of a reaction's end in our DFT code, 2 runs (260 atoms): 24 to 31 s each on one H200.", "HSE06 elastic band in our DFT code (260 atoms): 130 s on one H200.", "HSE06 single point with a search for lower states in our DFT code, 3 runs (260 atoms): 67 to 72 s each on one H200.", "HISS single point with a search for lower states in our DFT code, 3 runs (260 atoms): 83 to 98 s each on one H200.", "HISS single point with a search for lower states in our DFT code (260 atoms): 1,479 s on 32 vCPUs (AMD EPYC).", "r²SCAN displacements of hydrogen in our DFT code, 3 runs (260 atoms): 385 to 979 s each on 16 vCPUs (Intel Xeon)."]}